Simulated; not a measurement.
{"formula": "C8H14O6", "space_group": "P2_1", "property": "effective masses", "method": {"name": "r²SCAN+rVV10 without spin–orbit coupling or phonons, as the bare bands' conductivity masses, averaged over each edge's carriers at 300 K", "program": "The DFT code and BoltzTraP2 26.3.1"}, "notes": ["A carrier's mass is the harmonic mean over directions.", "The distance to the next band is the least at one k-point, among the states within 0.1 eV of the edge.", "Values are capped at 50 mₑ. A heavier mass is only rough, and the interpolation's noise can make it far too light.", "Coordinates of k are in the reciprocal axes of the conventional cell.", "The remaining notes are on the crystal's structure and ground state.", "In a crystal of molecules, the gap in r²SCAN+rVV10 was typically 35 to 45% narrower than by G₀W₀ in our tests."], "caution": "Some of these results are doubtful; see the notes after them.", "values": {"electron_mass_mₑ": 1.4, "electron_masses_by_direction_mₑ": {"at 6° from [10−1]": 0.94, "at 24° from the normal to the bc plane": 1.8, "along b": 1.9}, "electron_density_of_states_mass_mₑ": 1.4, "effective_density_of_conduction_states_at_300_K_per_cm3": 4e+19, "conduction_bottom_at": "zone-boundary point k = (0.5, 0, −0.5)", "distance_to_the_next_conduction_band_eV": 0.35, "hole_mass_mₑ": 8.5, "hole_masses_by_direction_mₑ": {"along a": 5.2, "along b": 6.6, "normal to the ab plane": "over 50"}, "hole_density_of_states_mass_mₑ": 9.6, "effective_density_of_valence_states_at_300_K_per_cm3": 7.5e+20, "valence_top_at": "near k = (0.5, 0.33, −0.42)", "distance_to_the_next_valence_band_eV": 0.0}, "structure": {"cell": {"a": 4.77, "b": 6.694, "c": 13.548, "beta": 94.65}, "sites": [["C", "2a", 0.0388, 0, 0.293], ["C", "2a", 0.0618, 0.6841, 0.765], ["C", "2a", 0.0818, 0.0536, 0.4016], ["C", "2a", 0.0932, 0.6378, 0.8744], ["C", "2a", 0.1817, 0.3836, 0.3568], ["C", "2a", 0.1843, 0.2817, 0.8244], ["C", "2a", 0.2846, 0.4565, 0.8921], ["C", "2a", 0.3963, 0.5464, 0.3701], ["H", "2a", 0.0222, 0.9271, 0.6172], ["H", "2a", 0.0968, 0.5766, 0.167], ["H", "2a", 0.114, 0.1008, 0.101], ["H", "2a", 0.046, 0.8493, 0.9684], ["H", "2a", 0.1189, 0.5989, 0.5705], ["H", "2a", 0.1715, 0.9298, 0.4461], ["H", "2a", 0.2429, 0.9548, 0.2681], ["H", "2a", 0.267, 0.7312, 0.7409], ["H", "2a", 0.3421, 0.1627, 0.8284], ["H", "2a", 0.3198, 0.6794, 0.3308], ["H", "2a", 0.443, 0.5821, 0.4481], ["H", "2a", 0.4108, 1.0001, 0.6612], ["H", "2a", 0.4744, 0.3535, 0.0179], ["H", "2a", 0.497, 0.4962, 0.8737], ["O", "2a", 0.0718, 0.7148, 0.1458], ["O", "2a", 0.1392, 0.341, 0.2533], ["O", "2a", 0.1615, 0.3443, 0.7227], ["O", "2a", 0.1983, 0.8072, 0.9283], ["O", "2a", 0.2804, 0.2138, 0.4106], ["O", "2a", 0.2866, 0.4011, 0.9926]], "relaxed_in": "r²SCAN+rVV10", "starting_structure": "a measured one from the Crystallography Open Database"}, "ground_state": {"method": "r²SCAN+rVV10", "program": "dft", "energy_above_hull_meV_per_atom": 216, "magnetic_order": "none"}, "notes_on_the_results": {"notes": ["Holes, whose edge lies at a point near k = (0.5, 0.33, −0.42): 5.22 mₑ along a, 6.56 along b and 98 normal to the ab plane, with a harmonic mean of 8.47. Their density-of-states mass, with all bands and valleys, is 9.60 mₑ. At the edge's own wavevector, the next band lies 0.10 eV lower. Among the states within 0.1 eV of the edge, that vertical distance falls to zero.", "The remaining notes are on the crystal's structure and ground state.", "Its volume ends 6% smaller than in the measured structure from which it began. The calculation leaves out thermal and zero-point expansion."], "on_the_method": {"known_error": "We have no test on crystals of molecules or on bands as narrow as its holes', whose masses depend strongly on the functional, and whose real carriers often hop as small polarons."}}, "run_times": {"this_property": ["r²SCAN+rVV10 single point with band energies, 6 runs (56 atoms, 24 k-points): from 9 s (bands at 1 k-point) to 68 s (bands at 320 k-points) on 16 vCPUs (AMD EPYC), summing to 4.2 min.", "BoltzTraP2, band interpolation and Boltzmann transport (56 atoms, 7 bands, 480 irreducible k-points): 4 s on 4 vCPUs (AMD EPYC).", "Together these used 68 vCPU-minutes."]}}